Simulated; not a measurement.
{"property": "hyperfine couplings of a paramagnetic defect, as ESR and ENDOR would see them", "host": "silicon", "formula": "Si", "defect": "Cl on a site of Si", "symbol": "Cl_Si", "charge": 0, "spin_S": "1/2", "method": "Every coupling is calculated by DFT, and not measured, in the plane-wave PAW program VASP 6.6.1 (a patched build), with the tensors as in Szász, Hornos, Marsman and Gali (Phys. Rev. B 88, 075202). Each is under its method's name: the screened hybrid HSE06; DD-PBE0, an unscreened hybrid with a share of 1/ε∞ = 0.089 of exact exchange (with ε∞ from HSE06 in our DFT code); the meta-GGA r²SCAN; or the GGA PBEsol. With less exact exchange a trapped carrier tends to spread further. The cell has 216 sites, on r²SCAN's lattice from our DFT code, with the Γ point alone, a cutoff of 280 eV and the PAW files Cl_GW and Si_GW. The starting structure and the spin came from an earlier search over sites, shapes and spins, in r²SCAN and HSE06 in our DFT code. That state was first relaxed more tightly in HSE06 in that program. HSE06 relaxed it at that spin, aiming at forces under 0.05 eV/Å. Each method was then made self-consistent at that one structure and spin, from HSE06's orbitals. To show the one k-point's error, which is probably smaller in the hybrids, PBEsol was also run on a 2×2×2 Monkhorst–Pack mesh. It leaves out the frozen core's polarisation at Cl and Si. The calculation is scalar-relativistic, with no spin–orbit coupling, and so has no g shift and no orbital term. It has no vibrations either. Nuclear spins, moments and abundances are from EasySpin's table, after Stone (IAEA INDC(NDS)-0658 and 0650).", "lab_check": "For nuclei other than transition-metal guests' own, the method passed its check against 73 measured couplings of 45 centres: HSE06's median error in a coupling's size was 7%, with 65 within 30%. DD-PBE0's was 7%, r²SCAN's 10% and PBEsol's 19%. HSE06's median error in 16 measured quadrupole couplings' sizes was 8%, and 58 of 71 centres had the point group of their source's model. Signs weren't checked, and many of the measured values were read from abstracts or from others' tables. Another 8 measured centres have no finished calculation.", "known_error": "In tests in HSE06 on a few centres, the largest coupling of the atom with the most spin changed by up to 7% in a cell twice as large (5 centres, in SiC, AlN, Si₃N₄ and HfO₂), by up to 3% with a higher cutoff and finer grids (9 centres), and by under 1% when relaxed further (10). In the first two of those tests, weaker couplings changed by up to 11% and 6%. All of those were at the Γ point. For five more centres in smaller cells of InGaZnO₄, In₂O₃ and ZnO, three of them at a mean-value point, the higher cutoff and finer grids changed none by over 4%. In narrower gaps the spin reaches further, and the errors are larger: for Se⁺ in Si, in PBEsol, 512 sites on a mesh changed the nearest Si's coupling by about 20%, and a weaker one by over a factor of two. Each PAW file was tested on a few small radicals or free ions, against all-electron X2C in PySCF in the same functional, with the coupling's operator by our own code. Each isotope below has VASP's error in a for the worst test with s-like spin, and for the worst with pure p or d spin, whose a comes from polarisation alone, where there was such a test. Those errors are percentages of the all-electron HSE06 value, and a positive one lies on the side away from zero. With p or d spin, much of r²SCAN's and PBEsol's difference from HSE06 in a is this error in the core's treatment, so b and the atoms' spins compare the functionals more fairly. The field gradients weren't tested in that way. Quadrupole couplings of B, Zn, Ga, Ge and In may be somewhat off. Searching 47 defects again, with three times the random moves, found a state that was over 0.1 eV lower at 5 of their 154 stable charges (3%), all in oxides.", "definitions": "Couplings are for H = S·A·I, with the state's whole spin S, and include the sign of the isotope's magnetic moment. The isotropic part a is the contact term. The axial part b is half of the dipolar principal value of largest size, so an axial tensor has a + 2b along its axis and a − b across it. At g = 2, 28.0 MHz splits a line by 1 mT. Vzz is the electric field gradient's principal value of largest size, and η is |Vxx − Vyy|/|Vzz|. In the methods other than HSE06, b and Vzz are from the principal values whose axes lie nearest to HSE06's. An atom's spin is the net spin, in electrons, of all the space that is nearer to it than to any other atom, so a vacancy's is shared among its neighbours. The parts by angular momentum are those within its PAW sphere, which misses much of a diffuse orbital and can take in some of a neighbour's. Places are in Å from the defect's middle. They and the axes are in the Cartesian frame of the primitive cell below. A small v is a vacancy.", "notes": ["In HSE06 the opposed spins add to -0.53, with up to -0.40 on one atom. If that is a further unpaired electron, and not just polarisation, one determinant isn't a pure spin state, and these couplings lack the projection on to one, which can change them by a third or more.", "In PBEsol on the mesh a level is partly filled, or a filled one lies above an empty one, so there the state isn't a gapped ground state at this spin."], "structure_in_HSE06": {"in_words": "One Cl lies 0.55 Å from a 4-fold site of Si, with 1 Si at 2.15 Å.", "atoms_as_element_x_y_z_spin": ["Cl 0.00 0.00 0.00 0.06", "Si 1.15 -1.28 -1.28 0.00", "Si 1.14 1.84 1.84 -0.40", "Si -1.96 1.82 -1.25 0.49", "Si -1.96 -1.25 1.82 0.49"]}, "spin_on_all_atoms_by_element": {"HSE06": {"Cl": 0.06, "Si": 0.94}, "DD-PBE0": {"Cl": 0.05, "Si": 0.94}, "r²SCAN": {"Cl": 0.06, "Si": 0.94}, "PBEsol": {"Cl": 0.04, "Si": 0.96}, "PBEsol on the mesh": {"Cl": 0.06, "Si": 0.94}}, "isotopes": {"³⁵Cl": {"I": "3/2", "γ/2π_MHz/T": 4.177, "Q_barn": -0.0817, "natural_abundance_percent": 75.78, "tests_on_radicals": {"with s-like spin": {"all_electron_a_in_HSE06_MHz": 75.1, "VASP's_error_percent": {"HSE06": 2, "r²SCAN": -10, "PBEsol": 9}}, "with pure p spin": {"all_electron_a_in_HSE06_MHz": -17.0, "VASP's_error_percent": {"HSE06": -28, "r²SCAN": 82, "PBEsol": -97}}, "VASP's_error_in_b_in_HSE06_percent": 0}}, "²⁹Si": {"I": "1/2", "γ/2π_MHz/T": -8.465, "natural_abundance_percent": 4.6832, "tests_on_radicals": {"with s-like spin": {"all_electron_a_in_HSE06_MHz": -416, "VASP's_error_percent": {"HSE06": 1, "r²SCAN": -5, "PBEsol": 2}}, "with pure p spin": {"all_electron_a_in_HSE06_MHz": -145, "VASP's_error_percent": {"HSE06": 3, "r²SCAN": -15, "PBEsol": 8}}, "VASP's_error_in_b_in_HSE06_percent": -1}}}, "about_the_shells": "No symmetry was imposed on the runs. The approximate point group has those of the crystal's operations that keep the nearby atoms within 0.07 Å (0.2 Å in a flexible network, if its bonds match), and the main spins and their couplings within 15%, in HSE06 or on a mesh if one was run. Spins and tensors are averaged over it, since the supercell and its k-point often have less symmetry than the defect. Where they split like nuclei by more than that, the group found is too low. A shell is the nuclei of one element that lie about as far from the defect's middle and whose principal values match within about 5% of the largest, by symmetry or by chance. Its values are their mean, and its place, neighbours and axis are those of one of them. Only the defect's own atoms, those with the most spin and the most strongly coupled are given, and none that lies nearly as close to the defect's image in the next cell. The values are for one frozen structure, whose spin can be gathered on fewer atoms than ESR finds. A real centre that hops or tunnels between like distortions shows their average, and one on another of the host's sites may differ.", "approximate_point_group": "Cs", "shells": [{"nucleus": "³⁵Cl", "count": 1, "role": "the defect's own", "place_Å": "0.00 0.00 0.00", "from_the_nearest_atom_with_the_most_spin_Å": 2.95, "neighbours": "1 Si at 2.15 Å", "spin_on_each_atom": {"HSE06": 0.062, "DD-PBE0": 0.054, "r²SCAN": 0.059, "PBEsol": 0.038, "PBEsol on the mesh": 0.055}, "spin_in_its_sphere_in_HSE06": {"s": 0.003, "p": 0.028, "d": 0.004}, "isotropic_a_MHz": {"HSE06": 23.2, "DD-PBE0": 13.6, "r²SCAN": 29.5, "PBEsol": 8.06, "PBEsol on the mesh": 11.4}, "axial_b_MHz": {"HSE06": 6.34, "DD-PBE0": 5.12, "r²SCAN": 5.62, "PBEsol": 3.02, "PBEsol on the mesh": 3.36}, "principal_values_in_HSE06_MHz": [35.8, 20.9, 12.7], "axis_of_b_in_HSE06": "0.00 0.71 -0.71", "quadrupole_coupling_eQVzz/h_MHz": {"HSE06": -30.8, "DD-PBE0": -28.9, "r²SCAN": -29.6, "PBEsol": -26.6, "PBEsol on the mesh": -26.8}, "η_in_HSE06": 0.28}, {"nucleus": "²⁹Si", "count": 2, "role": "the one with the most spin in HSE06", "place_Å": "-1.96 -1.25 1.82", "neighbours": "3 Si at 2.30 to 2.32 Å", "spin_on_each_atom": {"HSE06": 0.488, "DD-PBE0": 0.38, "r²SCAN": 0.462, "PBEsol": 0.206, "PBEsol on the mesh": 0.202}, "spin_in_its_sphere_in_HSE06": {"s": 0.025, "p": 0.175, "d": -0.001}, "isotropic_a_MHz": {"HSE06": -201, "DD-PBE0": -156, "r²SCAN": -225, "PBEsol": -106, "PBEsol on the mesh": -104}, "axial_b_MHz": {"HSE06": -55.5, "DD-PBE0": -43.8, "r²SCAN": -53.2, "PBEsol": -23.7, "PBEsol on the mesh": -23.2}, "principal_values_in_HSE06_MHz": [-312, -146, -145], "axis_of_b_in_HSE06": "0.57 0.59 -0.57"}, {"nucleus": "²⁹Si", "count": 1, "caution": "Some of these results are doubtful; see the notes after them.", "place_Å": "1.14 1.84 1.84", "from_the_nearest_atom_with_the_most_spin_Å": 4.38, "neighbours": "3 Si at 2.30 to 2.31 Å", "spin_on_each_atom": {"HSE06": -0.395, "DD-PBE0": -0.258, "r²SCAN": -0.367, "PBEsol": -0.064, "PBEsol on the mesh": 0.015}, "spin_in_its_sphere_in_HSE06": {"s": -0.015, "p": -0.144, "d": 0.001}, "isotropic_a_MHz": {"HSE06": 113, "DD-PBE0": 62.1, "r²SCAN": 136, "PBEsol": 15.2, "PBEsol on the mesh": -22.1}, "axial_b_MHz": {"HSE06": 45.7, "DD-PBE0": 30.5, "r²SCAN": 43.3, "PBEsol": 7.89, "PBEsol on the mesh": -1.38}, "principal_values_in_HSE06_MHz": [204, 67.7, 67.0], "axis_of_b_in_HSE06": "0.58 0.58 0.58", "notes_on_the_results": {"caution": ["Between the one k-point and the mesh, PBEsol differs by over a third in this shell's largest hyperfine coupling, so every method is rough there."]}}, {"nucleus": "²⁹Si", "count": 2, "place_Å": "-4.51 4.38 -1.09", "from_the_nearest_atom_with_the_most_spin_Å": 3.61, "neighbours": "4 Si at 2.35 to 2.36 Å", "spin_on_each_atom": {"HSE06": 0.035, "DD-PBE0": 0.03, "r²SCAN": 0.033, "PBEsol": 0.019, "PBEsol on the mesh": 0.018}, "spin_in_its_sphere_in_HSE06": {"s": 0.005, "p": 0.007, "d": 0.002}, "isotropic_a_MHz": {"HSE06": -44.5, "DD-PBE0": -35.3, "r²SCAN": -42.1, "PBEsol": -19.8, "PBEsol on the mesh": -19.0}, "axial_b_MHz": {"HSE06": -3.24, "DD-PBE0": -2.62, "r²SCAN": -3.15, "PBEsol": -1.51, "PBEsol on the mesh": -1.46}, "principal_values_in_HSE06_MHz": [-50.9, -42.3, -40.1], "axis_of_b_in_HSE06": "0.46 -0.44 0.77"}, {"nucleus": "²⁹Si", "count": 1, "caution": "Some of these results are doubtful; see the notes after them.", "place_Å": "0.95 4.37 4.37", "from_the_nearest_atom_with_the_most_spin_Å": 6.83, "neighbours": "4 Si at 2.35 to 2.36 Å", "spin_on_each_atom": {"HSE06": -0.031, "DD-PBE0": -0.022, "r²SCAN": -0.027, "PBEsol": -0.006, "PBEsol on the mesh": 0.002}, "spin_in_its_sphere_in_HSE06": {"s": -0.004, "p": -0.006, "d": -0.002}, "isotropic_a_MHz": {"HSE06": 40.6, "DD-PBE0": 27.2, "r²SCAN": 37.6, "PBEsol": 8.15, "PBEsol on the mesh": -1.85}, "axial_b_MHz": {"HSE06": 2.62, "DD-PBE0": 1.82, "r²SCAN": 2.51, "PBEsol": 0.57, "PBEsol on the mesh": -0.07}, "principal_values_in_HSE06_MHz": [45.8, 39.1, 36.8], "axis_of_b_in_HSE06": "0.81 0.42 0.42", "notes_on_the_results": {"caution": ["Between the one k-point and the mesh, PBEsol differs by over a third in this shell's largest hyperfine coupling, so every method is rough there."]}}, {"nucleus": "²⁹Si", "count": 2, "place_Å": "-4.50 -3.83 1.62", "from_the_nearest_atom_with_the_most_spin_Å": 3.62, "neighbours": "4 Si at 2.35 to 2.36 Å", "spin_on_each_atom": {"HSE06": 0.026, "DD-PBE0": 0.023, "r²SCAN": 0.023, "PBEsol": 0.016, "PBEsol on the mesh": 0.015}, "spin_in_its_sphere_in_HSE06": {"s": 0.004, "p": 0.005, "d": 0.002}, "isotropic_a_MHz": {"HSE06": -32.3, "DD-PBE0": -26.9, "r²SCAN": -30.6, "PBEsol": -18.3, "PBEsol on the mesh": -14.5}, "axial_b_MHz": {"HSE06": -2.44, "DD-PBE0": -1.96, "r²SCAN": -2.33, "PBEsol": -1.15, "PBEsol on the mesh": -1.03}, "principal_values_in_HSE06_MHz": [-37.2, -30.8, -29.0], "axis_of_b_in_HSE06": "-0.51 -0.43 0.75"}, {"nucleus": "²⁹Si", "count": 1, "caution": "Some of these results are doubtful; see the notes after them.", "place_Å": "-0.41 5.73 5.73", "from_the_nearest_atom_with_the_most_spin_Å": 8.15, "neighbours": "4 Si at 2.35 to 2.36 Å", "spin_on_each_atom": {"HSE06": -0.019, "DD-PBE0": -0.014, "r²SCAN": -0.018, "PBEsol": -0.004, "PBEsol on the mesh": 0.002}, "spin_in_its_sphere_in_HSE06": {"s": -0.003, "p": -0.005}, "isotropic_a_MHz": {"HSE06": 28.0, "DD-PBE0": 20.1, "r²SCAN": 26.3, "PBEsol": 6.64, "PBEsol on the mesh": -1.9}, "axial_b_MHz": {"HSE06": 1.86, "DD-PBE0": 1.27, "r²SCAN": 1.73, "PBEsol": 0.34, "PBEsol on the mesh": -0.08}, "principal_values_in_HSE06_MHz": [31.8, 26.5, 25.9], "axis_of_b_in_HSE06": "0.68 -0.52 -0.52", "notes_on_the_results": {"caution": ["Between the one k-point and the mesh, PBEsol differs by over a third in this shell's largest hyperfine coupling, so every method is rough there."]}}, {"nucleus": "²⁹Si", "count": 2, "caution": "Some of these results are doubtful; see the notes after them.", "place_Å": "-1.76 4.37 -3.83", "from_the_nearest_atom_with_the_most_spin_Å": 3.63, "neighbours": "4 Si at 2.35 to 2.36 Å", "spin_on_each_atom": {"HSE06": 0.025, "DD-PBE0": 0.021, "r²SCAN": 0.022, "PBEsol": 0.013, "PBEsol on the mesh": 0.014}, "spin_in_its_sphere_in_HSE06": {"s": 0.003, "p": 0.004, "d": 0.002}, "isotropic_a_MHz": {"HSE06": -27.0, "DD-PBE0": -18.6, "r²SCAN": -25.1, "PBEsol": -5.17, "PBEsol on the mesh": -11.3}, "axial_b_MHz": {"HSE06": -2.18, "DD-PBE0": -1.7, "r²SCAN": -2.06, "PBEsol": -0.86, "PBEsol on the mesh": -0.92}, "principal_values_in_HSE06_MHz": [-31.3, -25.5, -24.0], "axis_of_b_in_HSE06": "0.75 -0.49 0.44", "notes_on_the_results": {"caution": ["Between the one k-point and the mesh, PBEsol differs by over a third in this shell's largest hyperfine coupling, so every method is rough there."]}}], "agreement_between_methods": {"about": "Each is against HSE06. The overlap is 1 − Σ|s − s′|/Σ(|s| + |s′|) over all atoms, and is 1 where their spins are the same. The counts and the mean are over the shells above that have a principal value of 5 MHz or more in HSE06, and the mean is of the changes' sizes, in the principal value whose axis lies nearest to that of HSE06's largest.", "DD-PBE0": {"overlap_of_the_atoms'_spins": 0.87, "shells_with_the_same_sign_of_a": "8 of 8", "same_strongest_shell": true, "mean_change_in_the_largest_principal_value_percent": 28}, "r²SCAN": {"overlap_of_the_atoms'_spins": 0.95, "shells_with_the_same_sign_of_a": "8 of 8", "same_strongest_shell": true, "mean_change_in_the_largest_principal_value_percent": 7}, "PBEsol": {"overlap_of_the_atoms'_spins": 0.56, "shells_with_the_same_sign_of_a": "8 of 8", "same_strongest_shell": true, "mean_change_in_the_largest_principal_value_percent": 66}}, "host_crystal": {"space_group": "Fd-3m", "primitive_cell_Å": ["0.0000 2.7221 -2.7221", "-2.7221 -2.7221 0.0000", "0.0000 2.7221 2.7221"], "supercell_matrix": [[-3, -6, -3], [-3, 0, 3], [-3, 0, -3]], "nearest_image_Å": 16.3}, "run_times": ["a rough start in PBEsol or PBEsol+U, an HSE06 relaxation, and the couplings in HSE06 and then in the three other methods, and in PBEsol on a mesh, in VASP (216 atoms): 4,796 s on 32 vCPUs (Intel Xeon)."]}